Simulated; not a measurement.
{"formula": "V2MnRh9", "space_group": "P4/mmm", "property": "relaxed structure and formation energy", "method": {"name": "r²SCAN", "program": "dft", "known_error": "On magnetic metals in our tests, it missed measured formation enthalpies by 0.08 eV per atom and volumes by 2% on average. Its competing phases and elements may have used any of our builds. Put on one zero, their energies agreed within 0.13 meV per atom in nine of ten, but about one magnetic run in fifty ended in another state."}, "notes": ["A learned potential took the relaxation's first steps, and DFT finished it. No distortion of lower symmetry was looked for, except any that an order of spins or orbitals brings, so the crystal may be unstable against one.", "The hull is built from a list of measured and predicted phases of these elements, in the same method. Most of those were relaxed by a learned potential and then loosely by DFT, which in a few left the potential's cell as it was.", "In our tests the cohesive energies of 22 transition metals missed by 0.4 eV per atom on average, and a compound carries its elements' errors in proportion.", "The states at the Fermi level are averaged over about 0.1 eV.", "A label such as Rh1 counts that element's sites, in the structure's order.", "The formation energy is relative to bcc V, antiferromagnetic δ-Mn (lower in r²SCAN than its usual form) and fcc Rh.", "Our list of phases has no other structure of this formula, so none was compared.", "r²SCAN can give a metal moments that are too large, or that the real one lacks, and can choose the wrong order."], "caution": "Some of these results are doubtful; see the notes after them.", "values": {"formation_energy_eV_per_atom": -0.364, "energy_above_hull_meV_per_atom": 0, "cohesive_energy_eV_per_atom": 5.49, "band_gap_eV": 0.0, "states_at_fermi_level_per_eV_per_atom": 0.75, "unenhanced_sommerfeld_coefficient_mJ_per_K2_per_mol_of_atoms": 1.78, "density_g_per_cm3": 11.06, "volume_Å3_per_atom": 13.55, "magnetic_order": "antiferromagnetic", "kind_of_order_is_decided_in_this_method": false, "net_moment_μB_per_formula_unit": 0.0, "dimensions_of_bonding": 3, "is_polar": false, "nearest_neighbours_Å": {"V–Rh": 2.6, "Rh–Rh": 2.65, "Mn–Rh": 2.68}, "neighbours": {"V": "12 Rh (4 at 2.60, 4 at 2.68 and 4 at 2.70 Å) [cuboctahedron]", "Mn": "12 Rh (4 at 2.68 and 8 at 2.72 Å) [cuboctahedron]", "Rh1": "4 Mn at 2.68 Å and 8 Rh at 2.72 Å [cuboctahedron]", "Rh2": "8 Rh (4 at 2.66 and 4 at 2.68 Å) and 4 V at 2.70 Å [cuboctahedron]", "Rh3": "8 Rh (4 at 2.65 and 4 at 2.66 Å) and 4 V at 2.68 Å [cuboctahedron]", "Rh4": "2 V at 2.60 Å, 8 Rh (2 at 2.65, 4 at 2.68 and 2 at 2.72 Å) and 2 Mn at 2.72 Å [cuboctahedron]"}, "shortest_distances_of_other_pairs_Å": {"V–Mn": 3.75, "V–V": 3.78, "Mn–Mn": 3.78}, "lowest_mixture_of_other_formulas": [{"formula": "VRh3", "space_group": "P6_3/mmc", "share_of_atoms": 0.667, "formation_energy_eV_per_atom": -0.424, "structure_is_from": "the Materials Project"}, {"formula": "MnRh7", "space_group": "Fm-3m", "share_of_atoms": 0.222, "formation_energy_eV_per_atom": -0.129, "structure_is_by_analogy": true}, {"formula": "MnRh", "space_group": "Pm-3m", "share_of_atoms": 0.111, "formation_energy_eV_per_atom": -0.42, "structure_is_from": "the Materials Project"}], "energy_above_that_mixture_meV_per_atom": -6}, "structure": {"cell": {"a": 3.784, "c": 11.354}, "sites": [["V", "2g", 0, 0, 0.3298], ["Mn", "1a", 0, 0, 0], ["Rh", "1c", 0.5, 0.5, 0], ["Rh", "2e", 0, 0.5, 0.5], ["Rh", "2h", 0.5, 0.5, 0.3358], ["Rh", "4i", 0, 0.5, 0.1726]], "relaxed_in": "r²SCAN", "before_relaxation": {"source": "a calculated one from the Alexandria database", "space_group": "P4/mmm", "cell": {"a": 3.816, "c": 11.439}, "sites": [["V", "2g", 0, 0, 0.3301], ["Mn", "1a", 0, 0, 0], ["Rh", "1c", 0.5, 0.5, 0], ["Rh", "2e", 0, 0.5, 0.5], ["Rh", "2h", 0.5, 0.5, 0.3348], ["Rh", "4i", 0, 0.5, 0.1708]]}}, "notes_on_the_results": {"notes": ["The VRh₃ in the mixture lies 9 meV per atom below a measured form, which is in space group Pm-3m (COD 1523066).", "The magnetic order is undecided, since the lowest states are too close to rank with confidence."]}, "run_times": {"relaxation_and_ground_state": ["The learned potential PET-OMat, first guess at the structure, which DFT may not use (12 atoms): 13 s on 4 vCPUs (AMD EPYC).", "r²SCAN single point, 3 runs (12 atoms, spin-polarised): from 11 s (50 k-points) to 27 s (384 k-points, light settings) on 4 vCPUs (AMD EPYC), summing to 61 s.", "r²SCAN single point, 9 runs (spin-polarised): from 13 s (12 atoms, 486 k-points) to 66 s (48 atoms, 96 k-points, light settings) on 16 vCPUs (AMD EPYC), summing to 3.9 min.", "r²SCAN relaxation (12 atoms, 256 k-points, spin-polarised, 5 steps): 15 s on 16 vCPUs (AMD EPYC).", "r²SCAN single point with band energies (24 atoms, 324 k-points, bands at 77 k-points, spin-polarised): 33 s on 16 vCPUs (AMD EPYC).", "Together these used 80 vCPU-minutes."]}}